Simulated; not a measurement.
{"formula": "Ba2(NO3)(OH)3", "space_group": "P-62m", "property": "surface energy and band edges", "of": {"face": "(2 1 -3 1)", "terminations": ["O (out of OH), with N at 1.06 Å beneath it as cut", "OH, with Ba at 0.38 Å, O at 0.51 Å, H (out of OH) at 0.85 Å and BaO at 1.01 Å beneath it as cut"]}, "method": {"name": "r²SCAN on a slab", "program": "dft"}, "notes": ["The cut isn't flat, but goes round some atoms.", "The cut breaks 18.4 Ba–O (2.79 to 2.99 Å) bonds per nm², for the two new faces together.", "The slab's two sides differ, so its energy and stress are their means, and any pair of numbers is in the order of the terminations.", "The slab is bare and stoichiometric. A learned potential (PET-OMat) chose its cut.", "The remaining notes are on the crystal's structure and ground state.", "The gap in r²SCAN is typically 20 to 30% too narrow, by our tests."], "caution": "Some of these results are doubtful; see the notes after them.", "values": {"mean_surface_energy_J_per_m2": null, "ionisation_energy_eV": null, "electron_affinity_eV": null}, "structure": {"cell": {"a": 6.94, "c": 3.809}, "sites": [["Ba", "2c", "1/3", "2/3", 0], ["N", "1a", 0, 0, 0], ["H", "3g", 0.3092, 0, 0.5], ["O", "3f", 0.8194, 0, 0], ["O", "3g", 0.4484, 0, 0.5]], "relaxed_in": "r²SCAN", "starting_structure": "a measured one from the Crystallography Open Database", "slab": {"atoms": 108, "thickness_A": 17.6, "surface_cell": {"a": 7.92, "b": 10.3, "gamma": 86.5}}}, "ground_state": {"method": "r²SCAN", "program": "dft", "energy_above_hull_meV_per_atom": 0, "magnetic_order": "none"}, "notes_on_the_results": {"notes": ["Those differ slightly, which adds to the error of any difference between the runs, and can by itself fail a check.", "As cut, the slab has an electric field inside, from a polar cut or from charge that passes between its sides, and it wasn't relaxed. Another termination of this face needn't have one. Such a field tilts a slab's levels, and makes its energy depend on its thickness. So its figures are unreliable, and none is given as a value."], "on_the_method": {"known_error": "None applies, since it gives no value."}}, "run_times": {"this_property": ["The learned potential PET-OMat, first guess at the structure, which DFT may not use (12 atoms): 9 s on 4 vCPUs (AMD EPYC).", "The learned potential PET-OMat, screening and relaxations of candidate slabs, 4 runs (at most 128 atoms): from 2.8 min (1 face) to 10 min (12 faces) on 16 vCPUs (AMD EPYC), summing to 22 min.", "r²SCAN single point, 17 runs: from 11 s (24 atoms, 66 k-points) to 5.2 min (108 atoms, 42 k-points, cell with vacuum) on 16 vCPUs (AMD EPYC), summing to 25 min.", "r²SCAN single point, 8 runs: from 10 s (12 atoms, 90 k-points) to 3.0 min (12 atoms, 1,344 k-points) on 4 vCPUs (AMD EPYC), summing to 7.5 min.", "r²SCAN single point, 2 runs (72 atoms, cell with vacuum): 90 s (9 k-points) and 8.6 min (56 k-points) on 16 vCPUs (AMD EPYC).", "r²SCAN relaxation in a fixed cell, 4 runs (cell with vacuum): from 69 s (120 atoms, 3 k-points, 10 steps) to 3.0 min (144 atoms, 6 k-points, 9 steps) on 16 vCPUs (AMD EPYC), summing to 9.2 min.", "r²SCAN single point with band energies, 2 runs (6 k-points, cell with vacuum): 3.0 min (144 atoms, bands at 17 k-points) and 3.6 min (192 atoms, bands at 10 k-points) on 16 vCPUs (AMD EPYC).", "r²SCAN single point with band energies, 2 runs (12 atoms, bands at 1 k-point): 5 s (45 k-points) and 6 s (54 k-points) on 4 vCPUs (AMD EPYC).", "HSE06 single point with band energies (12 atoms, 45 k-points, bands at 2 k-points): 15 s on 16 vCPUs (AMD EPYC).", "HSE06 single point, 2 runs (2 k-points, cell with vacuum): 67 s (96 atoms) and 2.0 min (120 atoms) on 16 vCPUs (AMD EPYC).", "Together these used 21 vCPU-hours.", "These runs were for 7 cuts of its faces together."]}}